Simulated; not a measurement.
{"material": "amorphous SiO₂/largely crystalline HfO₂ with an oxide layer of 50% Be and 50% V", "family": "dipole layers between amorphous silica and largely crystalline hafnia", "design": {"dopant": "V", "codopant": "Be", "share": 50}, "added_cations_1e14_per_cm2": {"Be": 3.63, "V": 3.63}, "method": "Learned potentials made this structure. NEP89 quenched the two films, and PET-MAD relaxed them, and then, with every mass set to 25 u, melted the middle of the stack at 5000 K, held it at 3200 K for 4.5 ps, cooled it to 1400 K in 9 ps and then to 100 K, and relaxed it. r²SCAN at 500 eV (PAW, Γ point, dipole correction) then relaxed it for up to 12 steps, towards 0.12 eV/Å. Atoms tagged 0 stayed where the potentials put them, and those tagged 2 moved as one body. The undoped stacks' and crystalline oxides' values were calculated beforehand in the DFT code, with the same PAW files. A threshold shift is the vacuum step of a blank, which is the same stack with a layer of HfO₂, less this stack's.", "check_against_measurements": "This method missed its check: for six elements, differences between mean shifts were 0.32 V off, where 0.25 was allowed and predicting no change gives 0.44. That supports a large change's direction, and not its size. The other quantities are unchecked. No measured shift was compared for Be. No measured shift was compared for V.", "limits": "There is no silicon channel, gate metal or fixed charge, and the layer was put at the interface by hand. The potentials have no explicit long-range electrostatics. PET-MAD's energies favour large dipoles more than r²SCAN's do, so it probably exaggerates differences between layers. The slab's free faces can set its gap. The melt's height is fixed by an assumed volume for each oxide, which the added thickness mostly repeats.", "note": "This is one small glass. Its step scatters from glass to glass by 0.6 to 1.2 V, depending on the layer, so only the mean of many is a prediction. A state's shares are as the DFT code divides it among the atoms, and another division would give other shares.", "zero_of_the_shifts": "The blank only adds HfO₂ to HfO₂, which should shift nothing, yet its vacuum step lies 0.26 ± 0.05 V from that of the stack with no layer, for an unknown cause. So the zero of these shifts is unsure by about that much, and those from the blank were mostly more negative than the measured ones.", "threshold_shift_of_all_cells_V": {"mean": 0.004, "standard_error": 0.084, "cells": 123, "mean_from_the_stack_with_no_layer": 0.261}, "r2SCAN": {"vacuum_step_hafnia_less_silica_eV": -2.214, "slab_gap_eV": 1.561, "highest_filled_state_shares": {"Si": 0.0, "O": 0.94, "Hf": 0.04, "Be": 0.01, "V": 0.01}, "lowest_empty_state_shares": {"Si": 0.0, "O": 0.21, "Hf": 0.03, "Be": 0.0, "V": 0.76}, "threshold_shift_V": 0.795, "largest_force_left_eV_per_angstrom": 0.081, "dopants": {"Be": {"effective_coordination_number": 3.5, "oxygen_bond_angstrom": 1.618, "share_of_its_oxygens_on_Si": 0.21, "share_of_its_oxygens_on_Hf": 0.57}, "V": {"effective_coordination_number": 3.74, "oxygen_bond_angstrom": 1.727, "share_of_its_oxygens_on_Si": 0.11, "share_of_its_oxygens_on_Hf": 0.61}}, "Si_O_Si_bridges": 45, "oxygens_on_one_Si": 6, "O_O_bonds": 0}, "structure_from_the_learned_potentials": {"cell_angstrom": [10.5, 10.5, 29.0], "elements": "Si O O Si Si Si Si O O Si Si O Si O O O O O O Si O O Si O O O O Si O Si O Si O O O O O O Si O O O Si O Si O Si Si O Si O Si Si O O Si O O O O O O O Si O Si O O O O O O O O O Hf Hf Hf O O O Hf O Hf O Hf O Hf Hf Hf O O O Hf O O Hf Hf O O Hf Hf O O O Hf O O Hf O O Hf O O O O O Hf Hf O O Hf O O Hf O O Hf Hf O O O O O O O O O O O Hf O O O O O O Be O O O V O Be V O O O Be Be O O O V O V", "tags": "0001100000110101011101100110010111110111010011111000110111100100101010101212122222122221221121121121212111221112112121221122122221112112112111221111111111111111111111", "positions_angstrom": [[0.76, 0.581, 5.972], [4.452, 4.374, 8.138], [8.65, 3.185, 6.861], [3.38, 3.071, 13.641], [9.985, 4.925, 10.535], [4.683, 7.5, 6.671], [5.706, 1.906, 6.064], [0.191, 9.733, 6.679], [2.17, 0.05, 5.32], [8.631, 1.666, 6.272], [6.096, 7.117, 10.599], [4.48, 7.202, 10.364], [9.533, 9.768, 7.821], [7.51, 9.311, 14.89], [4.379, 6.017, 6.059], [0.865, 4.241, 11.044], [1.183, 1.844, 6.897], [1.881, 0.345, 10.999], [8.988, 4.663, 11.786], [8.546, 0.954, 12.061], [5.341, 3.475, 5.8], [5.726, 10.133, 9.33], [5.92, 4.694, 14.657], [3.704, 10.429, 7.575], [3.813, 7.754, 8.027], [4.522, 10.298, 11.631], [10.233, 6.551, 10.412], [9.352, 4.511, 7.465], [2.787, 3.875, 6.161], [2.178, 4.891, 11.733], [4.206, 8.718, 5.681], [8.598, 3.911, 13.178], [10.389, 9.849, 9.217], [4.149, 10.476, 15.427], [8.478, 2.35, 12.836], [7.106, 0.65, 11.356], [7.197, 1.58, 5.522], [6.529, 8.57, 11.234], [3.182, 4.412, 9.179], [6.343, 5.945, 11.594], [8.646, 0.603, 7.514], [3.428, 4.369, 10.782], [1.56, 3.396, 7.109], [2.054, 3.38, 8.654], [3.217, 7.27, 9.391], [2.489, 4.338, 13.198], [0.938, 7.48, 10.984], [3.397, 0.915, 11.228], [1.982, 8.165, 9.936], [7.62, 7.162, 7.82], [9.89, 1.242, 5.279], [4.726, 0.668, 8.605], [5.988, 10.047, 10.941], [3.497, 2.038, 12.389], [8.622, 8.436, 7.817], [0.378, 10.28, 10.705], [7.02, 6.863, 9.278], [3.912, 1.47, 9.771], [4.746, 3.658, 14.296], [9.582, 4.357, 9.061], [0.354, 4.46, 6.83], [0.244, 8.84, 11.645], [4.675, 0.869, 5.345], [4.265, 4.461, 6.514], [9.824, 0.964, 11.047], [3.661, 10.243, 5.949], [2.479, 5.871, 9.041], [8.454, 5.859, 7.236], [1.879, 6.497, 11.889], [5.608, 1.663, 7.682], [7.083, 4.471, 13.503], [6.298, 7.531, 6.933], [5.579, 8.219, 16.249], [6.533, 1.466, 23.719], [7.523, 8.406, 19.924], [5.095, 1.465, 22.193], [8.449, 0.094, 16.286], [10.35, 4.96, 22.189], [6.207, 10.214, 21.906], [8.978, 4.959, 23.657], [3.681, 6.72, 21.714], [10.345, 1.464, 22.19], [7.265, 3.343, 18.141], [5.093, 8.466, 22.199], [3.679, 10.218, 21.711], [7.68, 10.213, 23.291], [8.94, 3.205, 21.706], [8.619, 6.571, 19.509], [7.683, 6.712, 23.291], [7.684, 3.21, 23.289], [8.947, 10.286, 13.045], [4.594, 6.627, 18.138], [3.722, 8.47, 23.671], [8.621, 3.917, 16.412], [7.374, 4.952, 20.019], [8.933, 6.715, 21.706], [3.358, 6.867, 19.634], [3.481, 10.15, 19.547], [1.281, 8.465, 23.718], [10.149, 4.892, 20.11], [2.43, 6.715, 23.296], [8.779, 3.366, 19.571], [6.216, 3.213, 21.898], [10.085, 1.572, 20.098], [6.144, 1.083, 17.19], [5.946, 5.033, 18.438], [0.967, 3.212, 21.898], [6.539, 4.961, 23.719], [3.449, 3.068, 19.643], [1.544, 6.317, 19.033], [0.517, 7.544, 14.514], [2.432, 3.212, 23.292], [4.798, 3.237, 18.177], [7.973, 6.98, 15.963], [0.96, 6.714, 21.905], [9.844, 0.199, 17.917], [0.958, 10.216, 21.905], [6.028, 8.383, 18.376], [2.428, 10.216, 23.295], [8.974, 8.465, 23.661], [4.891, 1.401, 19.927], [9.324, 8.572, 13.839], [3.723, 1.465, 23.667], [3.688, 3.211, 21.71], [0.73, 1.641, 18.401], [6.208, 6.716, 21.907], [1.287, 4.962, 23.718], [10.344, 8.465, 22.191], [5.099, 4.962, 22.194], [6.536, 4.552, 16.151], [7.059, 6.677, 18.204], [2.329, 1.317, 19.715], [8.93, 10.215, 21.704], [4.489, 4.959, 20.047], [1.743, 3.662, 18.822], [6.534, 8.464, 23.721], [2.786, 8.345, 16.085], [4.78, 8.477, 20.1], [1.281, 1.468, 23.72], [7.552, 1.359, 19.557], [8.742, 10.014, 19.525], [9.871, 2.965, 17.843], [3.727, 4.964, 23.663], [8.973, 1.459, 23.664], [0.521, 8.04, 17.33], [4.415, 9.649, 17.894], [8.399, 1.994, 15.887], [0.872, 4.948, 19.081], [5.716, 6.28, 14.29], [10.084, 8.299, 19.838], [2.591, 2.316, 14.822], [6.823, 7.666, 15.122], [1.61, 10.174, 14.703], [0.897, 7.895, 18.878], [1.112, 8.511, 15.814], [7.889, 7.247, 13.418], [9.36, 4.259, 14.56], [2.219, 8.641, 19.466], [6.862, 6.134, 12.964], [4.194, 9.113, 16.331], [9.933, 9.536, 15.528], [7.563, 9.631, 17.83], [9.113, 5.288, 17.926], [6.172, 1.9, 18.539], [2.104, 0.796, 17.15], [2.651, 0.689, 15.498]]}, "structure_after_r2SCAN": {"cell_angstrom": [10.5, 10.5, 29.0], "elements": "Si O O Si Si Si Si O O Si Si O Si O O O O O O Si O O Si O O O O Si O Si O Si O O O O O O Si O O O Si O Si O Si Si O Si O Si Si O O Si O O O O O O O Si O Si O O O O O O O O O Hf Hf Hf O O O Hf O Hf O Hf O Hf Hf Hf O O O Hf O O Hf Hf O O Hf Hf O O O Hf O O Hf O O Hf O O O O O Hf Hf O O Hf O O Hf O O Hf Hf O O O O O O O O O O O Hf O O O O O O Be O O O V O Be V O O O Be Be O O O V O V", "tags": "0001100000110101011101100110010111110111010011111000110111100100101010101212122222122221221121121121212111221112112121221122122221112112112111221111111111111111111111", "positions_angstrom": [[0.76, 0.581, 5.972], [4.452, 4.374, 8.138], [8.65, 3.185, 6.861], [3.202, 2.775, 13.643], [9.964, 4.791, 10.588], [4.683, 7.5, 6.671], [5.706, 1.906, 6.064], [0.191, 9.733, 6.679], [2.17, 0.05, 5.32], [8.631, 1.666, 6.272], [6.086, 7.01, 10.588], [4.474, 7.129, 10.354], [9.533, 9.768, 7.821], [7.234, 8.869, 14.952], [4.379, 6.017, 6.059], [0.861, 4.114, 11.052], [1.183, 1.844, 6.897], [1.871, 0.186, 10.924], [8.988, 4.41, 11.856], [8.474, 0.697, 12.104], [5.341, 3.475, 5.8], [5.702, 10.077, 9.296], [5.808, 4.234, 14.627], [3.704, 10.429, 7.575], [3.813, 7.754, 8.027], [4.489, 10.162, 11.585], [10.2, 6.421, 10.558], [9.352, 4.511, 7.465], [2.787, 3.875, 6.161], [2.172, 4.746, 11.764], [4.206, 8.718, 5.681], [8.516, 3.626, 13.211], [10.357, 9.8, 9.225], [3.78, 10.052, 15.634], [8.432, 2.064, 12.921], [7.067, 0.537, 11.308], [7.197, 1.58, 5.522], [6.513, 8.46, 11.23], [3.193, 4.383, 9.187], [6.293, 5.786, 11.538], [8.646, 0.603, 7.514], [3.427, 4.296, 10.794], [1.56, 3.396, 7.109], [2.054, 3.38, 8.654], [3.216, 7.223, 9.377], [2.414, 4.121, 13.226], [0.951, 7.344, 11.043], [3.361, 0.767, 11.17], [1.96, 8.054, 9.972], [7.62, 7.162, 7.82], [9.89, 1.242, 5.279], [4.726, 0.668, 8.605], [5.958, 9.929, 10.899], [3.376, 1.865, 12.333], [8.622, 8.436, 7.817], [0.365, 10.12, 10.727], [7.025, 6.816, 9.273], [3.902, 1.426, 9.774], [4.612, 3.229, 14.296], [9.582, 4.357, 9.061], [0.354, 4.46, 6.83], [0.244, 8.704, 11.66], [4.675, 0.869, 5.345], [4.265, 4.461, 6.514], [9.821, 0.753, 11.206], [3.661, 10.243, 5.949], [2.482, 5.829, 9.03], [8.454, 5.859, 7.236], [1.903, 6.355, 11.93], [5.608, 1.663, 7.682], [6.953, 4.135, 13.427], [6.298, 7.531, 6.933], [5.233, 7.67, 16.288], [6.055, 0.561, 23.81], [7.096, 7.563, 19.98], [4.617, 0.56, 22.284], [8.1, -0.48, 16.432], [9.873, 4.055, 22.28], [5.729, 9.309, 21.998], [8.5, 4.054, 23.748], [3.204, 5.815, 21.805], [9.867, 0.559, 22.282], [6.831, 2.551, 18.167], [4.615, 7.561, 22.29], [3.202, 9.313, 21.802], [7.202, 9.308, 23.382], [8.462, 2.3, 21.797], [8.223, 5.725, 19.563], [7.205, 5.807, 23.383], [7.206, 2.304, 23.38], [8.673, 9.934, 13.036], [4.152, 5.787, 18.194], [3.244, 7.565, 23.762], [8.385, 3.337, 16.48], [6.946, 4.092, 20.058], [8.455, 5.81, 21.798], [2.902, 5.996, 19.686], [3.089, 9.28, 19.67], [0.803, 7.56, 23.81], [9.648, 4.008, 20.205], [1.952, 5.81, 23.387], [8.262, 2.424, 19.718], [5.738, 2.308, 21.989], [9.61, 0.671, 20.208], [5.928, 0.339, 17.137], [5.502, 4.212, 18.53], [0.489, 2.307, 21.989], [6.061, 4.056, 23.81], [3.022, 2.199, 19.713], [1.069, 5.488, 19.081], [0.22, 7.124, 14.47], [1.954, 2.307, 23.384], [4.366, 2.371, 18.209], [7.65, 6.538, 16.108], [0.482, 5.809, 21.996], [9.444, -0.553, 18.032], [0.48, 9.31, 21.996], [5.654, 7.575, 18.42], [1.95, 9.311, 23.386], [8.496, 7.56, 23.753], [4.46, 0.566, 20.013], [9.052, 8.247, 13.862], [3.245, 0.56, 23.759], [3.211, 2.306, 21.801], [0.304, 0.905, 18.484], [5.73, 5.81, 21.999], [0.809, 4.057, 23.81], [9.866, 7.56, 22.282], [4.622, 4.057, 22.286], [6.406, 3.949, 16.108], [6.639, 5.815, 18.258], [1.901, 0.426, 19.702], [8.452, 9.31, 21.796], [4.055, 4.078, 20.12], [1.311, 2.861, 18.977], [6.056, 7.559, 23.813], [2.459, 7.876, 16.084], [4.356, 7.577, 20.172], [0.803, 0.563, 23.811], [7.077, 0.559, 19.617], [8.35, 9.164, 19.597], [9.431, 2.288, 18.071], [3.249, 4.058, 23.755], [8.496, 0.554, 23.755], [0.214, 7.387, 17.311], [4.087, 8.967, 18.023], [8.2, 1.409, 15.977], [0.299, 4.132, 19.069], [5.528, 5.817, 14.325], [9.667, 7.451, 19.867], [2.381, 1.918, 14.732], [6.558, 7.205, 15.191], [1.371, 9.717, 14.56], [0.488, 7.06, 18.871], [0.788, 7.995, 15.838], [7.665, 6.862, 13.531], [9.144, 3.862, 14.69], [1.817, 7.789, 19.482], [6.689, 5.779, 12.956], [3.859, 8.622, 16.405], [9.681, 9.105, 15.587], [7.189, 8.862, 17.922], [8.967, 4.739, 17.933], [5.754, 1.104, 18.519], [1.489, 0.393, 16.971], [2.29, 0.276, 15.418]]}, "run_times": ["melt and quench of 2 cells with the learned potential PET-MAD, 64 runs (166 atoms): 1,975 to 5,824 s each on 4 vCPUs (AMD EPYC, Intel Xeon).", "r²SCAN relaxation, 127 runs (166 atoms): 112 to 1,187 s each on 16 vCPUs (AMD EPYC, Intel Xeon).", "HSE06 single point, 4 runs (166 atoms): 580 to 856 s each on 16 vCPUs (AMD EPYC, Intel Xeon)."]}